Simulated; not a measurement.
{"formula": "SrZrP2", "space_group": "R3m", "property": "electric field gradients and quadrupole couplings", "method": {"name": "r²SCAN", "program": "dft", "known_error": "In our tests on 74 crystals, 83 quadrupole couplings of various elements lay typically 10% from the measured ones, and within 25% four times in five, though small ones can be far off."}, "notes": ["The gradients are for atoms at rest. Vzz is the tensor's principal value of largest size. A coupling is the size of eQVzz/h, for the isotope's tabulated quadrupole moment Q (Stone, IAEA, INDC(NDS)-0833, 2021). A site's number counts its element's sites in the structure's order."], "caution": "Some of these results are doubtful; see the notes after them.", "structure": {"cell": {"a": 3.908, "c": 21.248}, "sites": [["Sr", "3a", 0, 0, 0], ["Zr", "3a", 0, 0, 0.1711], ["P", "3a", 0, 0, 0.5727], ["P", "3a", 0, 0, 0.767]], "relaxed_in": "r²SCAN", "starting_structure": "a calculated one from the Alexandria database"}, "values": {"sites": {"Sr": {"Vzz_1e21_V_per_m2": -7.04, "asymmetry": 0.0, "Vzz_axis": "along c", "isotope": "87Sr", "quadrupole_coupling_size_MHz": 51.9, "highest_NQR_line_MHz": 8.65}, "Zr": {"Vzz_1e21_V_per_m2": -2.47, "asymmetry": 0.0, "isotope": "91Zr", "quadrupole_coupling_size_MHz": 10.5, "highest_NQR_line_MHz": 3.16}, "P1": {"Vzz_1e21_V_per_m2": -0.14, "asymmetry": 0.0}, "P2": {"Vzz_1e21_V_per_m2": -0.1, "asymmetry": 0.0}}}, "ground_state": {"method": "r²SCAN", "program": "dft", "energy_above_hull_meV_per_atom": 85, "magnetic_order": "none"}, "notes_on_the_results": {"notes": ["At Zr, P1 and P2, a coarser mesh of k-points may change the gradient by up to a quarter, or by 0.04 × 10²¹ V/m² where it is small.", "The remaining notes are on the crystal's structure and ground state.", "The crystal lies 85 meV per atom above another structure of this formula, one from Alexandria in space group R-3m."]}, "run_times": {"this_property": ["r²SCAN single point with electric field gradients (4 atoms, 13,500 k-points): 26 s on 16 vCPUs (Intel Xeon).", "r²SCAN single point with electric field gradients (4 atoms, 4,624 k-points): 47 s on 4 vCPUs (Intel Xeon).", "Together these used 10 vCPU-minutes."]}}